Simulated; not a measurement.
{"formula": "Zr3RhAu2Al3", "space_group": "P-62m", "property": "Bader charges", "method": {"name": "r²SCAN, with Bader's analysis of the density", "program": "our DFT code", "known_error": "In our tests on over 100 crystals, our DFT code's and VASP's mean charges of an element differed by 0.01 e in the median, and by about 0.3 e at most, in perchlorates, where our DFT code's match a calculation with all the electrons."}, "notes": ["A Bader charge is not an oxidation state: in a salt it's usually smaller, and in an alloy it also counts how the atoms share the space.", "Our own script averages the atoms' charges, and gives any maximum of the density on a bond between two like atoms of a non-metal or metalloid to those atoms.", "Electrons between the atoms, as in an electride, count as an atom's unless the density has a maximum there.", "The values leave out spin–orbit coupling."], "structure": {"cell": {"a": 6.753, "c": 4.12}, "sites": [["Zr", "3f", 0.4082, 0, 0], ["Rh", "1a", 0, 0, 0], ["Au", "2d", "1/3", "2/3", 0.5], ["Al", "3g", 0.7604, 0, 0.5]], "relaxed_in": "r²SCAN", "starting_structure": "a calculated one from the Alexandria database"}, "values": {"mean_charges_e": {"Zr": 1.67, "Rh": -3.56, "Au": -2.88, "Al": 1.43}, "mean_basin_volumes_Å3": {"Zr": 14.5, "Rh": 31.0, "Au": 30.4, "Al": 9.2}}, "ground_state": {"method": "r²SCAN", "program": "our DFT code", "energy_above_hull_meV_per_atom": 0, "magnetic_order": "none"}, "run_times": {"this_property": ["Our DFT code, r²SCAN single point with Bader charges (9 atoms, 768 k-points): 36 s on 4 vCPUs (AMD EPYC)."]}}